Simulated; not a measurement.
{"material": "Au(001) on Hf-ended SrHfO₃(010) (orthorhombic perovskite structure)", "family": "metal films on oxides and halides", "design": {"metal": "Au(001)", "substrate": "SrHfO3(010):Hf"}, "interface": "Au(001) on Hf-ended SrHfO₃(010) (orthorhombic perovskite structure)", "metal_structure": "fcc", "model": "A clean film on a clean face, at 0 K. It is strained to a common cell with at least six of its atoms to a layer, and never to a smaller one or a multiple of that, even where the two lattices match, so it usually meets the face at many different sites. The work of adhesion is the work to part them, or twice the metal's surface energy if that is less. The contact angle follows from it by the Young–Dupré equation.", "method": "r²SCAN+rVV10 with PAW at 450 eV, in the DFT code. The learned potential PET-MAD searched for the face's reconstruction and the film's placing, and DFT relaxed the lowest that it found, with the ceramic's lower half held and the film's outer layers rigid. There is no dipole correction. Each material's crystal and surface energy, and an insulator's band edges, were calculated once beforehand, and aren't among this design's timed runs.", "check_against_measurements": {"summary": "The work of adhesion was compared with published wetting, mostly read at second hand (Harding 1970, Ogino 1973, Li 1992, Gladkikh 2015, and others). Nearly all is of liquid drops, whose works were divided by 0.78, the median ratio of the liquids' measured tensions to the calculated surface energies. On 46 pairs, changes were 0.73 J/m² off, against 0.84 for predicting none, but changes of substrate alone were no better than predicting none, and Fe, Co and Ni on silica came out about 1 J/m² too low. So the least change is supported only for a change of metal. A single contact angle, fitted to all pairs, does better, at 0.60. Pairs that reacted in the laboratory were left out, though some are allowed here, such as Ti on MgO. The angle was not scored, and the height and the barrier are unchecked. Three pairs that were found later, on Y₂O₃ and BaTiO₃, were missed by 0.4 to 0.6 J/m², and leave those figures nearly as they are. Only 16 of the listed crystals were compared, so the rest are unchecked, as are films of Sb, Bi and compounds.", "properties": {"work of adhesion": {"bar": "missed, with an error in a change of 0.73 J/m² where at most 0.45 was allowed, and 73% of signs right where 80% were needed", "least_change_taken_as_resolved": "0.8 J/m²"}}, "failed": {"a work of adhesion's change between two substrates": "an error in a change of 0.68 J/m², against a bar of 0.45 and 0.60 for predicting no change"}}, "warnings": ["This face's ending names its highest atoms, or an ionic crystal's highest cation, which needn't make up its whole outer plane."], "work_of_adhesion_J_per_m2": 1.11, "work_to_part_J_per_m2": 1.11, "work_to_part_before_sides_relax_J_per_m2": 1.25, "work_to_part_by_PET_MAD_J_per_m2": 0.55, "given_back_as_sides_relax_J_per_m2": {"film": 0.02, "ceramic": 0.12}, "contact_angle_degrees": 102, "metal_surface_energy_J_per_m2": 1.39, "ceramic_surface_energy_mean_of_both_faces_J_per_m2": 1.52, "first_layer_above_highest_ceramic_atom_angstrom": 2.36, "first_layer_to_nearest_ceramic_atom": {"Au–Sr": {"least_angstrom": 4.69, "mean_angstrom": 4.82, "film_atoms": 16, "film_atoms_near_the_least": 16, "near_means_within_angstrom": 0.35}, "Au–O": {"least_angstrom": 2.33, "mean_angstrom": 2.72, "film_atoms": 16, "film_atoms_near_the_least": 7, "near_means_within_angstrom": 0.35}, "Au–Hf": {"least_angstrom": 3.02, "mean_angstrom": 3.13, "film_atoms": 16, "film_atoms_near_the_least": 16, "near_means_within_angstrom": 0.35}}, "in_the_top_angstrom_of_a_cell_of_the_bare_face": "4 O and 2 Hf", "area_angstrom2": 133.1, "film_principal_strains": [0.0586, -0.0655], "angle_as_laid_between_film_shortest_in_plane_bond_and_face_shortest_repeat_degrees": 0.0, "k_mesh": [5, 1, 1], "electron_barrier_with_HSE06_edges_eV": 3.07, "ceramic_HSE06_gap_on_its_mesh_eV": 5.88, "barrier_range_over_the_middle_atoms_eV": 0.44, "barrier_definition": "The bulk's HSE06 conduction edge, lined up on the electrostatic potential at the slab's middle atoms, less the slab's r²SCAN+rVV10 Fermi level. The range is the span of those atoms' line-ups. That span is between single sites of a thin, relaxed slab, and isn't the mean's error. In 173 test designs the innermost atoms alone moved the mean by at most about 0.25 eV.", "bulk_HSE06_and_r2SCAN_edges_seconds_on_16_CPUs": 79, "crystals": ["SrHfO₃ is indexed in Pnma, with a = 5.781 Å, b = 8.139 Å, c = 5.754 Å, as DFT relaxed it. It started from the Materials Project's entry mp-3378, which PET-MAD relaxed first."], "structure_relaxed_by_PET_MAD": {"cell_angstrom": [[5.754, 0.0, 0.0], [0.0, 23.124, 0.0], [0.0, 0.0, 25.987]], "elements": ["Sr", "Sr", "Sr", "Sr", "Sr", "Sr", "Sr", "Sr", "O", "O", "O", "O", "O", "O", "O", "O", "O", "O", "O", "O", "O", "O", "O", "O", "Hf", "Hf", "Hf", "Hf", "Hf", "Hf", "Hf", "Hf", "O", "O", "O", "O", "O", "O", "O", "O", "Sr", "Sr", "Sr", "Sr", "Sr", "Sr", "Sr", "Sr", "O", "O", "O", "O", "O", "O", "O", "O", "O", "O", "O", "O", "O", "O", "O", "O", "Hf", "Hf", "Hf", "Hf", "Hf", "Hf", "Hf", "Hf", "O", "O", "O", "O", "O", "O", "O", "O", "Au", "Au", "Au", "Au", "Au", "Au", "Au", "Au", "Au", "Au", "Au", "Au", "Au", "Au", "Au", "Au", "Au", "Au", "Au", "Au", "Au", "Au", "Au", "Au", "Au", "Au", "Au", "Au", "Au", "Au", "Au", "Au", "Au", "Au", "Au", "Au", "Au", "Au", "Au", "Au", "Au", "Au", "Au", "Au", "Au", "Au", "Au", "Au", "Au", "Au", "Au", "Au", "Au", "Au", "Au", "Au", "Au", "Au", "Au", "Au", "Au", "Au", "Au", "Au"], "positions_angstrom": [[5.654, 5.559, 5.641], [5.654, 11.34, 5.641], [5.654, 17.121, 5.641], [5.654, 22.902, 5.641], [2.976, 2.668, 5.642], [2.976, 8.449, 5.642], [2.976, 14.23, 5.642], [2.976, 20.011, 5.642], [5.371, 3.041, 5.5], [5.371, 8.822, 5.5], [5.371, 14.603, 5.5], [5.371, 20.384, 5.5], [3.26, 0.15, 5.5], [3.26, 5.931, 5.5], [3.26, 11.712, 5.5], [3.26, 17.493, 5.5], [1.665, 4.096, 7.228], [1.665, 9.878, 7.228], [1.665, 15.659, 7.228], [1.665, 21.44, 7.228], [1.212, 1.206, 7.228], [1.212, 6.987, 7.228], [1.212, 12.768, 7.228], [1.212, 18.549, 7.228], [2.87, 23.099, 7.483], [2.87, 5.756, 7.483], [2.87, 11.537, 7.483], [2.87, 17.318, 7.483], [0.007, 2.865, 7.483], [0.007, 8.646, 7.483], [0.007, 14.427, 7.483], [0.007, 20.208, 7.483], [4.503, 4.524, 7.822], [4.503, 10.305, 7.822], [4.503, 16.086, 7.822], [4.503, 21.867, 7.822], [4.128, 1.633, 7.822], [4.128, 7.414, 7.822], [4.128, 13.195, 7.822], [4.128, 18.976, 7.822], [2.884, 2.984, 9.65], [2.891, 8.775, 9.634], [2.909, 14.501, 9.68], [2.906, 20.309, 9.665], [5.728, 0.077, 9.662], [5.708, 5.881, 9.671], [5.753, 11.639, 9.658], [5.75, 17.394, 9.64], [2.482, 5.735, 9.584], [2.53, 11.537, 9.55], [2.512, 17.306, 9.588], [2.497, 23.068, 9.591], [0.366, 2.853, 9.585], [0.368, 8.582, 9.563], [0.378, 14.474, 9.571], [0.388, 20.215, 9.589], [4.249, 1.495, 11.206], [4.214, 7.292, 11.236], [4.314, 13.041, 11.234], [4.31, 18.826, 11.204], [4.317, 4.376, 11.237], [4.358, 10.162, 11.19], [4.398, 15.954, 11.239], [4.362, 21.724, 11.245], [-0.034, 2.91, 11.548], [-0.009, 8.706, 11.527], [0.031, 14.447, 11.551], [0.006, 20.241, 11.561], [2.876, 0.019, 11.563], [2.841, 5.812, 11.556], [2.874, 11.565, 11.529], [2.917, 17.351, 11.547], [1.343, 1.372, 11.747], [1.283, 7.117, 11.767], [1.43, 12.978, 11.628], [1.431, 18.759, 11.756], [1.456, 4.28, 11.762], [1.494, 10.059, 11.623], [1.559, 15.828, 11.777], [1.506, 21.622, 11.786], [4.586, 18.76, 14.201], [7.462, 18.716, 14.133], [7.27, 21.628, 14.152], [6.993, 24.518, 14.129], [6.799, 27.415, 14.15], [6.479, 30.324, 14.148], [5.86, 33.183, 14.28], [5.371, 36.144, 14.273], [4.819, 38.993, 14.196], [4.391, 21.622, 14.2], [4.117, 24.482, 14.205], [3.928, 27.375, 14.204], [9.35, 30.253, 14.236], [8.778, 33.18, 14.266], [8.254, 36.046, 14.26], [7.693, 38.91, 14.12], [3.32, 17.278, 16.253], [6.234, 17.328, 16.274], [5.976, 20.211, 16.286], [5.71, 23.089, 16.279], [5.438, 25.96, 16.274], [5.141, 28.843, 16.269], [4.666, 31.716, 16.351], [4.22, 34.632, 16.346], [3.778, 37.541, 16.328], [8.821, 20.156, 16.272], [8.555, 23.031, 16.294], [8.285, 25.906, 16.276], [7.986, 28.794, 16.305], [7.537, 31.689, 16.33], [7.09, 34.631, 16.354], [6.677, 37.576, 16.342], [4.787, 18.721, 18.437], [7.664, 18.721, 18.437], [7.304, 21.612, 18.437], [6.945, 24.502, 18.437], [6.585, 27.393, 18.437], [6.226, 30.283, 18.437], [5.866, 33.174, 18.437], [5.506, 36.064, 18.437], [5.147, 38.955, 18.437], [4.428, 21.612, 18.437], [4.068, 24.502, 18.437], [3.708, 27.393, 18.437], [9.103, 30.283, 18.437], [8.743, 33.174, 18.437], [8.383, 36.064, 18.437], [8.024, 38.955, 18.437], [3.529, 17.276, 20.487], [6.406, 17.276, 20.487], [6.046, 20.166, 20.487], [5.686, 23.057, 20.487], [5.327, 25.948, 20.487], [4.967, 28.838, 20.487], [4.608, 31.729, 20.487], [4.248, 34.619, 20.487], [3.888, 37.51, 20.487], [8.923, 20.166, 20.487], [8.563, 23.057, 20.487], [8.204, 25.948, 20.487], [7.844, 28.838, 20.487], [7.484, 31.729, 20.487], [7.125, 34.619, 20.487], [6.765, 37.51, 20.487]]}, "structure_relaxed_by_DFT": {"cell_angstrom": [[5.754, 0.0, 0.0], [0.0, 23.124, 0.0], [0.0, 0.0, 25.987]], "elements": ["Sr", "Sr", "Sr", "Sr", "Sr", "Sr", "Sr", "Sr", "O", "O", "O", "O", "O", "O", "O", "O", "O", "O", "O", "O", "O", "O", "O", "O", "Hf", "Hf", "Hf", "Hf", "Hf", "Hf", "Hf", "Hf", "O", "O", "O", "O", "O", "O", "O", "O", "Sr", "Sr", "Sr", "Sr", "Sr", "Sr", "Sr", "Sr", "O", "O", "O", "O", "O", "O", "O", "O", "O", "O", "O", "O", "O", "O", "O", "O", "Hf", "Hf", "Hf", "Hf", "Hf", "Hf", "Hf", "Hf", "O", "O", "O", "O", "O", "O", "O", "O", "Au", "Au", "Au", "Au", "Au", "Au", "Au", "Au", "Au", "Au", "Au", "Au", "Au", "Au", "Au", "Au", "Au", "Au", "Au", "Au", "Au", "Au", "Au", "Au", "Au", "Au", "Au", "Au", "Au", "Au", "Au", "Au", "Au", "Au", "Au", "Au", "Au", "Au", "Au", "Au", "Au", "Au", "Au", "Au", "Au", "Au", "Au", "Au", "Au", "Au", "Au", "Au", "Au", "Au", "Au", "Au", "Au", "Au", "Au", "Au", "Au", "Au", "Au", "Au"], "positions_angstrom": [[5.654, 5.559, 5.641], [5.654, 11.34, 5.641], [5.654, 17.121, 5.641], [5.654, 22.902, 5.641], [2.976, 2.668, 5.642], [2.976, 8.449, 5.642], [2.976, 14.23, 5.642], [2.976, 20.011, 5.642], [5.371, 3.041, 5.5], [5.371, 8.822, 5.5], [5.371, 14.603, 5.5], [5.371, 20.384, 5.5], [3.26, 0.15, 5.5], [3.26, 5.931, 5.5], [3.26, 11.712, 5.5], [3.26, 17.493, 5.5], [1.665, 4.096, 7.228], [1.665, 9.878, 7.228], [1.665, 15.659, 7.228], [1.665, 21.44, 7.228], [1.212, 1.206, 7.228], [1.212, 6.987, 7.228], [1.212, 12.768, 7.228], [1.212, 18.549, 7.228], [2.87, 23.099, 7.483], [2.87, 5.756, 7.483], [2.87, 11.537, 7.483], [2.87, 17.318, 7.483], [0.007, 2.865, 7.483], [0.007, 8.646, 7.483], [0.007, 14.427, 7.483], [0.007, 20.208, 7.483], [4.503, 4.524, 7.822], [4.503, 10.305, 7.822], [4.503, 16.086, 7.822], [4.503, 21.867, 7.822], [4.128, 1.633, 7.822], [4.128, 7.414, 7.822], [4.128, 13.195, 7.822], [4.128, 18.976, 7.822], [2.882, 2.996, 9.628], [2.894, 8.781, 9.611], [2.921, 14.518, 9.659], [2.908, 20.321, 9.645], [5.726, 0.087, 9.638], [5.7, 5.891, 9.652], [5.744, 11.662, 9.624], [5.752, 17.414, 9.623], [2.472, 5.746, 9.576], [2.498, 11.55, 9.55], [2.508, 17.298, 9.578], [2.492, 23.074, 9.582], [0.369, 2.859, 9.578], [0.386, 8.585, 9.559], [0.399, 14.442, 9.569], [0.39, 20.217, 9.579], [4.24, 1.508, 11.194], [4.199, 7.314, 11.231], [4.315, 13.048, 11.22], [4.306, 18.836, 11.195], [4.322, 4.393, 11.233], [4.373, 10.179, 11.152], [4.413, 15.963, 11.229], [4.369, 21.737, 11.238], [-0.037, 2.915, 11.528], [-0.011, 8.714, 11.506], [0.04, 14.451, 11.534], [0.01, 20.246, 11.539], [2.876, 0.025, 11.54], [2.835, 5.82, 11.536], [2.886, 11.566, 11.509], [2.922, 17.356, 11.524], [1.332, 1.368, 11.732], [1.258, 7.104, 11.772], [1.438, 12.975, 11.718], [1.427, 18.754, 11.729], [1.47, 4.27, 11.747], [1.519, 10.04, 11.673], [1.566, 15.829, 11.762], [1.515, 21.618, 11.755], [4.599, 18.782, 14.126], [7.476, 18.756, 14.083], [7.27, 21.643, 14.088], [7.008, 24.516, 14.076], [6.797, 27.4, 14.098], [6.414, 30.298, 14.108], [5.847, 33.205, 14.202], [5.339, 36.144, 14.199], [4.886, 39.016, 14.141], [4.39, 21.64, 14.122], [4.134, 24.499, 14.127], [3.924, 27.377, 14.128], [9.3, 30.242, 14.181], [8.768, 33.181, 14.186], [8.24, 36.079, 14.176], [7.772, 38.972, 14.086], [3.34, 17.306, 16.152], [6.251, 17.34, 16.213], [5.983, 20.215, 16.173], [5.706, 23.081, 16.218], [5.446, 25.951, 16.161], [5.115, 28.826, 16.215], [4.664, 31.716, 16.239], [4.208, 34.639, 16.249], [3.764, 37.558, 16.239], [8.834, 20.184, 16.215], [8.556, 23.049, 16.174], [8.294, 25.916, 16.212], [7.962, 28.802, 16.204], [7.533, 31.707, 16.239], [7.084, 34.64, 16.255], [6.664, 37.571, 16.224], [4.784, 18.727, 18.304], [7.661, 18.727, 18.304], [7.301, 21.618, 18.304], [6.942, 24.508, 18.304], [6.582, 27.399, 18.304], [6.222, 30.289, 18.304], [5.863, 33.18, 18.304], [5.503, 36.07, 18.304], [5.144, 38.961, 18.304], [4.424, 21.618, 18.304], [4.065, 24.508, 18.304], [3.705, 27.399, 18.304], [9.099, 30.289, 18.304], [8.74, 33.18, 18.304], [8.38, 36.07, 18.304], [8.02, 38.961, 18.304], [3.525, 17.282, 20.354], [6.402, 17.282, 20.354], [6.042, 20.172, 20.354], [5.683, 23.063, 20.354], [5.323, 25.953, 20.354], [4.964, 28.844, 20.354], [4.604, 31.734, 20.354], [4.244, 34.625, 20.354], [3.885, 37.516, 20.354], [8.919, 20.172, 20.354], [8.56, 23.063, 20.354], [8.2, 25.953, 20.354], [7.84, 28.844, 20.354], [7.481, 31.734, 20.354], [7.121, 34.625, 20.354], [6.762, 37.516, 20.354]]}, "run_times": ["search of a film's placings with PET-MAD (144 atoms): 108 s on 16 vCPUs (AMD EPYC).", "r²SCAN+rVV10 relaxation of a slab, 5 runs (64 to 144 atoms): 70 to 350 s each on 16 vCPUs (AMD EPYC).", "r²SCAN+rVV10 levels of a slab (144 atoms): 251 s on 16 vCPUs (AMD EPYC)."]}